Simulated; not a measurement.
{"formula": "YNi", "space_group": "Pnma", "property": "relaxed structure and ground state", "method": {"name": "PBEsol", "program": "VASP 6.6.1", "in_general": "The crystal is relaxed with density functional theory in VASP, a plane-wave PAW code, using PBEsol, a GGA functional, with spin. DFT starts from a learned potential's guess (PET-MAD or PET-OMat) where that lies near the starting structure, and from the starting structure too where the guess goes far. A few collinear magnetic orders are tried wherever a moment survives, and the relaxation keeps the starting symmetry unless such an order lowers it. All this is at 0 K, for perfectly ordered crystals, without zero-point energy, spin–orbit coupling, a Hubbard U or long-range dispersion forces. VASP gives the energies, forces and stresses, and our own optimiser moves the atoms and the cell, with the stress corrected for the finite cutoff."}, "values": {"volume_Å3_per_atom": 19.39, "density_g_per_cm3": 6.32, "formation_energy_eV_per_atom": -0.426, "band_gap_eV": 0.0, "magnetic_order": "none"}, "structure": {"cell": {"a": 7.07, "b": 4.058, "c": 5.407}, "sites": [["Y", "4c", 0.1803, 0.25, 0.1314], ["Ni", "4c", 0.0363, 0.25, 0.6215]], "relaxed_in": "PBEsol", "starting_structure": "a measured one from the Crystallography Open Database", "before_relaxation": {"space_group": "Pnma", "cell": {"a": 7.156, "b": 4.124, "c": 5.515}, "sites": [["Y", "4c", 0.1798, 0.25, 0.1325], ["Ni", "4c", 0.0357, 0.25, 0.6233]]}}, "measured": ["Measured at an unlisted temperature: a = 7.156 Å, b = 4.124 Å and c = 5.515 Å (Klepp and Parthé, Acta Crystallographica B 36, 3093, 1980; COD 2106095). The relaxed volume is 4.7% smaller. In the measured cell, the relaxed fractional coordinates put every atom within 0.02 Å of its measured place."], "notes_on_the_results": {"notes": ["Relaxed YNi: space group Pnma, 8 atoms in the primitive cell, 19.39 Å³ per atom, 6.32 g/cm³", "Neighbours: Y has 7 Ni at 2.84 to 2.94 Å and 6 Y (4 at 3.52 and 2 at 3.56 Å). Ni has 2 Ni at 2.47 Å (110° apart) and 7 Y at 2.84 to 2.94 Å.", "Formation energy: −0.426 eV per atom, from hcp Y (space group P6_3/mmc) and ferromagnetic fcc Ni (space group Fm-3m).", "Magnetism: no moments. No lower state came from starting with parallel spins.", "Band gap (PBEsol): none, so it is a metal. The density of states at the Fermi level, averaged over about 0.1 eV, is 0.79 per eV per atom."]}, "run_times": {"this_calculation": ["VASP, PBEsol single point, 4 runs (8 atoms): from 42 s (36 k-points, spin-polarised, light settings) to 2.2 min (160 k-points, spin-polarised, light settings) on 16 vCPUs (AMD EPYC), summing to 5.5 min.", "The learned potential PET-OMat, finite-difference Hessian to precondition DFT's relaxation (8 atoms): 14 s on 4 vCPUs (AMD EPYC).", "VASP, PBEsol relaxation (8 atoms, 120 k-points, 7 steps): 4.7 min on 16 vCPUs (AMD EPYC).", "VASP, PBEsol single point with band energies (8 atoms, 280 k-points, bands at 162 k-points): 5.4 min on 16 vCPUs (AMD EPYC).", "Together these used 4.2 vCPU-hours."]}}